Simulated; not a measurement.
{"material": "amorphous As₁₇Ge₁₀Se₇₃", "family": "infrared chalcogenide glasses", "design": {"base": "Se", "second": "Ge", "second_percent": 10, "third": "As", "third_percent": 17, "fourth": null, "fourth_percent": 0}, "nominal_atomic_percent": {"As": 17.0, "Ge": 10.0, "Se": 73.0}, "method": "One cell of this glass, which learned potentials quenched from the melt and DFT then relaxed. One cell's values scatter about the glass's. The melts were cooled under a load, which was chosen to bring six trial glasses near their measured densities. So fast a quench leaves more disorder than a real glass has, and the composition may really crystallise or unmix. VASP then calculated the cells in r²SCAN+rVV10 at one k-point, without spin. A cell counts as relaxed if no force is over 0.15 eV/Å. A learned potential proposes how the ions follow a strain or a field, and directions in which it slides are pinned. That can leave one cell's modulus a fifth too high. The moduli are Voigt's averages, an upper bound. Neighbours are counted within 0.4 Å of the sum of their covalent radii but not across four-membered rings, and their means are over the atoms. The mean bond length averages each kind of bond's median. The formation energy is from the elements' crystals and molecules, whose runs had their own cutoff and k-meshes, with no correction. The electrons' responses are plain r²SCAN's. The spectrum is of independent electrons on a finer mesh, with the empty bands raised by HSE06's shift. Tauc's line is fitted where α is 100,000 to 400,000 per cm. The index is at 1550 nm, from that spectrum alone. The index leaves out the defects' absorption, below the Tauc gap or under 0.25 eV in r²SCAN. A nearly gapless cell's index can be a fifth from the others'.", "check_against_measurements": {"summary": "Against measurements on chalcogenide films and glasses, this method's mean error, and its root-mean-square error in a change, were: density 3% low and 4% (32 cases, and 1 with no value); Young's modulus 14% low and 20% (32 cases); index 7% high and 11% (18 cases); dielectric constant κ 4% high and 24% (8 cases, and 2 with no value); Tauc gap 22% low and 29% (27 cases). Over amorphous materials of all sorts, they were 1% high and 2% for 50 bond lengths, and 1% high and 13% for 53 coordination numbers. Between like materials the Tauc gap did no better than predicting no change. There were too few cases to judge dielectric constant κ. No formation energy or thermal conductivity was compared.", "properties": {"density": {"bar": "met", "least_change_taken_as_resolved": "10%"}, "Young's modulus": {"bar": "missed, with an error in a change of 20%, against a bar of 13% and 44% for predicting no change", "least_change_taken_as_resolved": "22%"}, "refractive index": {"bar": "missed, with an error in a change of 11%, against a bar of 3.5% and 22% for predicting no change", "least_change_taken_as_resolved": "13%"}, "mean bond length": {"bar": "missed, with an error in a change of 2.7% among films, against a bar of 2% and 22% for predicting no change", "least_change_taken_as_resolved": "4%"}, "mean coordination number": {"bar": "missed, with an error in a change of 13% (15% among films), against a bar of 10% and 69% for predicting no change", "least_change_taken_as_resolved": "17%"}}, "failed": {"Tauc gap, between like materials": "an error in a change of 29%, against a bar of 9% and 24% for predicting no change"}}, "atoms_in_the_cell": {"As": 18, "Ge": 10, "Se": 75}, "density_g_per_cm3": 4.29, "youngs_modulus_gpa": 12.278, "mean_coordination": 2.369, "mean_bond_length_angstrom": 2.393, "formation_energy_ev_per_atom": -0.06, "bulk_modulus_gpa": 11.197, "shear_modulus_gpa": 4.66, "failures": [], "structure_from_the_learned_potential": {"cubic_cell_side_angstrom": 14.519, "positions_angstrom": {"As": [[1.608, 7.876, 14.17], [14.238, 7.113, 4.883], [8.042, 6.309, 11.001], [12.648, 7.617, 8.4], [8.333, 9.382, 9.263], [3.417, 3.911, 10.449], [4.057, 13.524, 4.204], [11.265, 10.127, 3.283], [11.506, 3.394, 14.477], [1.287, 9.87, 9.858], [10.007, 10.766, 14.507], [0.549, 0.923, 12.791], [1.108, 1.033, 5.394], [2.672, 6.258, 5.786], [9.076, 2.721, 8.265], [11.847, 5.644, 2.704], [1.823, 13.157, 9.974], [6.805, 9.482, 4.052]], "Ge": [[11.832, 0.619, 7.048], [6.291, 6.937, 2.398], [12.032, 0.178, 13.464], [4.348, 1.673, 12.988], [6.666, 12.956, 5.961], [6.549, 12.051, 9.393], [11.177, 9.806, 6.7], [12.885, 8.319, 0.697], [5.691, 13.368, 0.134], [11.888, 2.903, 5.043]], "Se": [[3.15, 9.671, 0.221], [6.682, 1.889, 13.486], [3.327, 9.291, 10.991], [1.88, 11.31, 3.438], [13.483, 9.362, 2.732], [6.187, 13.954, 8.049], [9.907, 3.994, 12.77], [2.56, 8.462, 6.809], [6.022, 7.547, 0.129], [8.324, 7.703, 3.355], [11.593, 0.582, 4.663], [6.57, 4.603, 2.63], [6.846, 12.22, 12.931], [1.103, 2.43, 0.088], [7.095, 10.494, 1.857], [2.33, 11.441, 8.338], [13.3, 3.835, 3.384], [9.784, 0.393, 8.203], [12.972, 1.768, 11.947], [8.862, 10.043, 6.258], [4.207, 2.423, 4.199], [13.432, 6.025, 0.908], [8.871, 12.25, 5.46], [14.08, 13.758, 14.2], [9.887, 4.213, 5.1], [11.071, 12.011, 1.809], [4.842, 11.531, 5.404], [13.244, 13.34, 7.759], [10.572, 13.257, 12.245], [3.55, 14.184, 13.981], [6.049, 9.915, 8.51], [2.089, 3.197, 4.885], [2.903, 3.532, 13.61], [0.381, 9.116, 6.126], [0.376, 0.156, 8.824], [4.468, 3.644, 2.201], [12.241, 11.293, 5.194], [7.528, 6.287, 8.607], [13.847, 5.41, 12.033], [12.392, 7.149, 11.52], [8.832, 11.694, 9.841], [4.213, 4.347, 8.183], [1.742, 6.799, 3.62], [8.015, 8.653, 11.54], [7.848, 2.335, 10.296], [0.496, 5.531, 6.585], [2.56, 7.353, 12.037], [10.547, 8.439, 0.33], [10.067, 4.591, 1.45], [0.322, 5.402, 9.834], [12.816, 2.783, 7.241], [0.122, 12.84, 3.483], [6.84, 0.732, 1.01], [3.0, 14.336, 6.236], [4.249, 1.648, 10.602], [11.085, 6.313, 9.715], [5.194, 12.614, 11.26], [6.379, 0.021, 4.261], [11.331, 7.466, 6.336], [5.119, 11.799, 1.801], [0.377, 11.697, 11.21], [1.068, 0.424, 3.071], [10.782, 1.215, 0.667], [9.953, 2.099, 11.338], [11.987, 9.936, 8.901], [4.778, 8.185, 3.728], [14.205, 9.146, 13.432], [8.348, 2.407, 4.931], [7.105, 2.799, 6.862], [1.175, 3.24, 9.793], [5.174, 6.47, 8.487], [5.78, 5.747, 11.655], [6.281, 5.273, 13.877], [1.755, 11.316, 1.025], [11.502, 11.156, 12.678]]}}, "structure_relaxed_by_dft": {"cubic_cell_side_angstrom": 14.574, "positions_angstrom": {"As": [[1.79, 8.036, 14.235], [14.238, 7.419, 4.798], [8.095, 6.192, 11.094], [12.648, 7.536, 8.493], [8.393, 9.248, 9.307], [3.394, 4.037, 10.451], [4.111, 13.498, 4.359], [11.344, 9.948, 3.279], [11.553, 3.305, 0.0], [1.189, 9.855, 9.915], [10.152, 10.858, 14.502], [0.706, 1.12, 12.837], [1.02, 0.838, 5.519], [2.546, 6.359, 5.745], [9.114, 2.703, 8.333], [11.834, 5.629, 2.688], [1.853, 13.202, 9.985], [7.011, 9.765, 3.51]], "Ge": [[11.872, 0.555, 7.062], [5.909, 7.052, 2.387], [12.196, 0.227, 13.345], [4.48, 1.996, 13.132], [6.645, 12.915, 6.291], [6.549, 11.836, 9.649], [11.115, 9.669, 6.699], [12.968, 8.313, 0.601], [5.873, 13.765, 0.037], [11.914, 2.893, 5.07]], "Se": [[3.162, 10.039, 14.432], [6.837, 2.233, 13.633], [3.302, 9.157, 10.871], [1.942, 11.283, 3.298], [13.616, 9.51, 2.539], [6.059, 13.808, 8.435], [10.09, 4.117, 12.824], [2.574, 8.567, 6.748], [5.105, 7.371, 0.201], [8.168, 7.756, 2.742], [11.601, 0.573, 4.674], [6.281, 4.789, 2.982], [7.229, 12.962, 12.843], [1.223, 2.558, 0.134], [6.939, 10.466, 1.203], [2.282, 11.408, 8.407], [13.309, 3.847, 3.409], [9.808, 0.365, 8.201], [13.153, 1.939, 12.003], [8.823, 9.882, 6.148], [4.116, 2.409, 4.54], [13.406, 5.992, 0.855], [8.868, 12.213, 5.775], [14.261, 13.966, 14.188], [9.917, 4.229, 5.147], [10.848, 11.924, 2.032], [4.9, 11.489, 5.54], [13.251, 13.299, 7.776], [10.998, 13.229, 12.027], [3.693, 14.528, 14.018], [6.08, 9.826, 8.519], [1.972, 3.047, 5.335], [3.007, 3.805, 13.809], [0.418, 9.354, 6.111], [0.3, 0.088, 8.854], [4.373, 3.492, 2.481], [12.284, 11.114, 5.222], [7.568, 6.159, 8.705], [13.968, 5.425, 12.019], [12.431, 7.112, 11.559], [8.89, 11.565, 9.873], [4.169, 4.456, 8.189], [1.709, 6.979, 3.569], [8.138, 8.562, 11.595], [7.986, 2.308, 10.422], [0.334, 5.76, 6.499], [2.594, 7.297, 12.088], [10.635, 8.514, 0.259], [10.075, 4.49, 1.486], [0.353, 5.436, 9.808], [12.872, 2.716, 7.272], [0.166, 12.801, 3.439], [6.954, 1.026, 1.072], [2.909, 14.156, 6.353], [4.4, 1.866, 10.743], [11.138, 6.182, 9.787], [5.491, 11.714, 11.789], [6.35, 14.564, 4.63], [11.416, 7.34, 6.362], [5.237, 12.066, 1.545], [0.51, 11.733, 11.333], [1.092, 0.357, 3.155], [10.723, 1.081, 0.421], [10.223, 2.364, 11.235], [11.85, 9.846, 8.931], [4.84, 8.647, 3.768], [14.318, 9.055, 13.389], [8.337, 2.462, 4.965], [7.129, 2.81, 6.937], [1.191, 3.269, 9.77], [5.235, 6.52, 8.54], [5.818, 5.652, 11.712], [6.084, 5.293, 14.005], [1.702, 11.48, 0.885], [11.961, 11.311, 12.961]]}}, "run_times": ["melt and quench on a learned NEP in LAMMPS, and an anneal on PET-MAD-S 1.6, 6 runs (97 to 103 atoms): 718 to 913 s each on 4 vCPUs (AMD EPYC, Intel Xeon).", "r²SCAN+rVV10 relaxation in VASP, 6 runs (97 to 103 atoms): 572 to 2,299 s each on 16 vCPUs (AMD EPYC, Intel Xeon).", "r²SCAN response to a field in VASP, 4 runs (97 to 103 atoms): 2,281 to 2,802 s each on 16 vCPUs (AMD EPYC).", "r²SCAN+rVV10 force constants in VASP, 4 runs (97 to 103 atoms): 397 to 726 s each on 16 vCPUs (AMD EPYC, Intel Xeon).", "r²SCAN+rVV10 elastic constants in VASP, 6 runs (97 to 103 atoms): 616 to 2,345 s each on 16 vCPUs (AMD EPYC, Intel Xeon).", "HSE06 levels in VASP, 4 runs (97 to 103 atoms): 140 to 243 s each on 16 vCPUs (AMD EPYC, Intel Xeon).", "r²SCAN optical spectrum in VASP, 4 runs (97 to 103 atoms): 388 to 1,101 s each on 16 vCPUs (AMD EPYC, Intel Xeon)."]}